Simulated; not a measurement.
{"formula": "TiTa(PO4)3", "space_group": "R3c", "property": "effective masses", "method": {"name": "r²SCAN without spin–orbit coupling or phonons, as the bare bands' conductivity masses, averaged over each edge's carriers at 300 K", "program": "The DFT code and BoltzTraP2 26.3.1"}, "notes": ["A carrier's mass is the harmonic mean over directions.", "The distance to the next band is the least at one k-point, among the states within 0.1 eV of the edge.", "Coordinates of k are in the reciprocal axes of the conventional cell.", "The remaining notes are on the crystal's structure and ground state.", "In a wide-gap oxide of Ti, V, Nb, Ta, Mo or W, the gap in r²SCAN is typically 0 to 15% below the measured edge of absorption, by our tests."], "caution": "Some of these results are doubtful; see the notes after them.", "values": {"electron_mass_mₑ": 7.8, "electron_masses_by_direction_mₑ": {"in the ab plane": 8.4, "along c": 6.8}, "electron_density_of_states_mass_mₑ": 13, "effective_density_of_conduction_states_at_300_K_per_cm3": 1.2e+21, "conduction_bottom_at": "zone-boundary point k = (0, 0.5, 1)", "distance_to_the_next_conduction_band_eV": 0.0, "hole_mass_mₑ": 5.1, "hole_masses_by_direction_mₑ": {"in the ab plane": 5.0, "along c": 5.3}, "hole_density_of_states_mass_mₑ": 5.1, "effective_density_of_valence_states_at_300_K_per_cm3": 2.9e+20, "valence_top_at": "Γ", "distance_to_the_next_valence_band_eV": 0.03}, "structure": {"cell": {"a": 8.615, "c": 22.071}, "sites": [["Ti", "6a", 0, 0, 0.002], ["Ta", "6a", 0, 0, 0.2195], ["P", "18b", 0.0071, 0.2853, 0.1095], ["O", "18b", 0.0341, 0.1984, 0.054], ["O", "18b", 0.0286, 0.2011, 0.7679], ["O", "18b", 0.1656, 0.4698, 0.8327], ["O", "18b", 0.1692, 0.4693, 0.1195]], "relaxed_in": "r²SCAN", "starting_structure": "a calculated one from the Materials Project"}, "ground_state": {"method": "r²SCAN", "program": "dft", "energy_above_hull_meV_per_atom": 0, "magnetic_order": "none"}, "notes_on_the_results": {"on_the_method": {"known_error": "We have no test on bands as narrow as its electrons' and holes', whose masses depend strongly on the functional, and whose real carriers often hop as small polarons."}}, "run_times": {"this_property": ["r²SCAN single point with band energies, 5 runs (34 atoms, 25 k-points): from 16 s (bands at 19 k-points) to 2.6 min (bands at 320 k-points) on 16 vCPUs (AMD EPYC), summing to 6.6 min.", "r²SCAN single point with band energies (34 atoms, 25 k-points, bands at 3 k-points): 25 s on 4 vCPUs (AMD EPYC).", "BoltzTraP2, band interpolation and Boltzmann transport (34 atoms, 13 bands, 244 irreducible k-points): 14 s on 4 vCPUs (AMD EPYC).", "Together these used 1.8 vCPU-hours."]}}